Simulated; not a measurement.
{"formula": "C14H10CdN6O6", "space_group": "C2/c", "property": "spin–orbit splittings at the band edges", "method": {"name": "r²SCAN with spin–orbit coupling", "program": "dft", "known_error": "In our tests on 11 semiconductors with no atom heavier than tellurium, r²SCAN's split-off energies were typically 5% under the measured ones (in Carrier and Wei, arXiv:cond-mat/0403409), while its gaps are usually too narrow, and its spin splittings have had only one test against measurement (Sakano et al., arXiv:1205.3005)."}, "notes": ["The bands, and so the gap, were made self-consistent with spin–orbit coupling, with no atom moved.", "The crystal has an inversion, which with time reversal keeps every level twofold, so no band's spins are split.", "Coordinates of k are in the reciprocal axes of the conventional cell.", "The remaining notes are on the crystal's structure and ground state.", "The gap in r²SCAN+rVV10 is typically 20 to 30% too narrow, by our tests."], "values": {"r²SCAN_gap_without_the_coupling_eV": 2.34, "r²SCAN_gap_with_the_coupling_eV": 2.34, "valence_top_at": "zone-boundary point k = (0.5, 0.5, −0.5)", "conduction_bottom_at": "Γ", "valence_spin_splitting_meV": 0, "valence_spin_splitting_coefficient_α_eV_Å": 0, "conduction_spin_splitting_meV": 0, "conduction_spin_splitting_coefficient_α_eV_Å": 0}, "structure": {"cell": {"a": 11.602, "b": 11.758, "c": 11.922, "beta": 102.63}, "sites": [["Cd", "4e", 0, 0.1839, 0.25], ["C", "8f", 0.0173, 0.3294, 0.4833], ["C", "8f", 0.0187, 0.3781, 0.9232], ["C", "8f", 0.1392, 0.29, 0.4914], ["C", "8f", 0.1346, 0.4141, 0.9362], ["C", "8f", 0.1699, 0.3502, 0.1306], ["C", "8f", 0.2122, 0.4004, 0.0421], ["C", "8f", 0.23, 0.3126, 0.5866], ["O", "8f", 0.0181, 0.0066, 0.3734], ["O", "8f", 0.1386, 0.0919, 0.6182], ["O", "8f", 0.1557, 0.0757, 0.1964], ["N", "8f", 0.0583, 0.3153, 0.1184], ["N", "8f", 0.0918, 0.0054, 0.6458], ["N", "8f", 0.1621, 0.2278, 0.405], ["H", "8f", 0.043, 0.3871, 0.6587], ["H", "8f", 0.166, 0.4522, 0.8657], ["H", "8f", 0.217, 0.3646, 0.6576], ["H", "8f", 0.1964, 0.0726, 0.9439], ["H", "8f", 0.2273, 0.3382, 0.2148]], "relaxed_in": "r²SCAN+rVV10", "starting_structure": "a measured one from the Crystallography Open Database"}, "ground_state": {"method": "r²SCAN+rVV10", "program": "dft", "energy_above_hull_meV_per_atom": 427, "magnetic_order": "none"}, "notes_on_the_results": {"notes": ["Without the coupling, neither edge is a threefold level that lies clear of the other bands, so no split-off energy is given."]}, "run_times": {"this_property": ["r²SCAN single point, 2 runs (74 atoms): 10 s (16 k-points) and 16 s (50 k-points) on 16 vCPUs (AMD EPYC).", "r²SCAN single point with band energies, 2 runs (74 atoms, 16 k-points): 17 s (bands at 28 k-points) and 30 s (bands at 59 k-points) on 16 vCPUs (AMD EPYC).", "r²SCAN+SOC single point with band energies (74 atoms, 16 k-points, with a search for the band edges over many further k-points): 40 s on 16 vCPUs (AMD EPYC).", "Together these used 30 vCPU-minutes."]}}